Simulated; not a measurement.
{"formula": "C10H13O11Pr", "space_group": "P-1", "property": "orbital make-up of the electronic states", "method": {"name": "r²SCAN+rVV10, with Löwdin's projections of the states", "program": "our DFT code", "known_error": "In our tests on 61 crystals, our DFT code and VASP agreed within 0.05 eV on a centre and 1 point on a share nine times in ten, but another choice of orbitals often changes a share by 10 to 60% of itself, and typically moves a centre by 0.1 eV, or by 0.3 for an early metal's d and 0.7 for a metal's p."}, "notes": ["Our DFT code projects the states on free atoms' orbitals, made orthogonal by Löwdin's method, and our own script averages over energy, so counts and shares are approximate.", "A shell's centre is the mean energy of the middle 80% of its filled states, over all its element's atoms, and its marks are the means around their 10% and 90% points. Its count includes its share of the bonds, so a formally empty shell has one too.", "What a shell has below the lowest energy that is counted, as in the 2s bands of N, O and F, is left out, so its count can be short.", "Energies are from the valence-band top, and states are counted down to −12 eV. A shell may have gaps between its marks, so its centre is a mean and needn't be a level. Weight in a distant band can pull a mark far out, and the centre too.", "The shares of the highest filled and the lowest empty state are means over any states that are degenerate with them. Those within 0.3 eV can differ, since a flatter band nearby can outweigh that state.", "The rest of the states lies in shells that aren't named, such as most elements' outer s, or in no orbital, as between the atoms. Most metals' empty p shells aren't projected on, so their neighbours' counts and shares take in part of that weight.", "The d shell of Pr is wide enough to take in part of the neighbours' states, so its weight in the filled states can be too high.", "The remaining notes are on the crystal's structure and ground state.", "Pr is calculated as trivalent, with its 4f electrons held in the core, so their moment and levels are left out. Its PAW file is pslibrary's, regenerated with an added f projector that was set by agreement with VASP.", "Pr's filled 4f level can really lie above the anions' bands, and narrow the gap greatly.", "The gap in r²SCAN+rVV10 is usually too narrow, unless a real 4f level lies inside it."], "structure": {"cell": {"a": 8.915, "b": 8.886, "c": 9.7, "alpha": 73.31, "beta": 68.99, "gamma": 68.52}, "sites": [["Pr", "2i", 0.2239, 0.0392, 0.0319], ["H", "2i", 0.0424, 0.8833, 0.3457], ["H", "2i", 0.0601, 0.3693, 0.2705], ["H", "2i", 0.0506, 0.4673, 0.8], ["H", "2i", 0.0709, 0.5838, 0.3631], ["H", "2i", 0.0947, 0.0331, 0.7342], ["H", "2i", 0.1102, 0.5864, 0.5077], ["H", "2i", 0.2509, 0.1333, 0.4961], ["H", "2i", 0.2811, 0.5249, 0.0952], ["H", "2i", 0.2762, 0.7121, 0.2732], ["H", "2i", 0.2892, 0.4763, 0.9273], ["H", "2i", 0.2996, 0.5936, 0.7053], ["H", "2i", 0.4535, 0.7528, 0.1969], ["H", "2i", 0.4211, 0.6609, 0.4351], ["C", "2i", 0.1108, 0.7087, 0.9832], ["C", "2i", 0.2769, 0.5756, 0.9794], ["C", "2i", 0.3288, 0.1952, 0.714], ["C", "2i", 0.3476, 0.195, 0.4523], ["C", "2i", 0.3621, 0.1718, 0.2002], ["C", "2i", 0.4038, 0.2348, 0.5504], ["C", "2i", 0.3978, 0.6531, 0.6632], ["C", "2i", 0.4165, 0.2299, 0.2985], ["C", "2i", 0.4588, 0.6886, 0.7603], ["C", "2i", 0.4672, 0.6913, 0.5095], ["O", "2i", -0.0025, 1.0171, 0.7218], ["O", "2i", 0.016, 0.3285, 0.0066], ["O", "2i", 0.0198, 0.523, 0.7076], ["O", "2i", 0.1046, 0.854, 0.9791], ["O", "2i", 0.1183, 0.6398, 0.4032], ["O", "2i", 0.2072, 0.1922, 0.2258], ["O", "2i", 0.2331, 0.1034, 0.7636], ["O", "2i", 0.339, 0.7785, 0.1893], ["O", "2i", 0.3596, 0.2492, 0.8055], ["O", "2i", 0.413, 0.644, 0.9107], ["O", "2i", 0.4693, 0.0958, 0.0971]], "relaxed_in": "r²SCAN+rVV10", "starting_structure": "a measured one from the Crystallography Open Database"}, "values": {"filled_shells": {"Pr 5d": {"electrons_per_atom": 1.1, "centre_eV": -3.79, "lower_mark_eV": -7.2, "upper_mark_eV": -1.3}, "H 1s": {"electrons_per_atom": 0.5, "centre_eV": -6.41, "lower_mark_eV": -8.8, "upper_mark_eV": -3.2}, "C 2p": {"electrons_per_atom": 2.5, "centre_eV": -5.15, "lower_mark_eV": -9.5, "upper_mark_eV": -1.0}, "O 2p": {"electrons_per_atom": 4.8, "centre_eV": -3.69, "lower_mark_eV": -7.7, "upper_mark_eV": -1.2}}, "shares_within_0.3_eV_of_the_valence_band_top_percent": {"C 2p": 59, "O 2p": 37, "H 1s": 1, "Pr 5d": 1, "the rest": 2}, "shares_within_0.3_eV_of_the_conduction_band_bottom_percent": {"C 2p": 73, "O 2p": 20, "Pr 5d": 2, "H 1s": 1, "the rest": 4}, "shares_of_the_highest_filled_state_percent": {"C 2p": 60, "O 2p": 37, "H 1s": 1, "Pr 5d": 1, "the rest": 2}, "shares_of_the_lowest_empty_state_percent": {"C 2p": 73, "O 2p": 19, "Pr 5d": 3, "H 1s": 1, "the rest": 4}}, "ground_state": {"method": "r²SCAN+rVV10", "program": "our DFT code", "energy_above_hull_meV_per_atom": 122, "magnetic_order_without_4f_moments": "none"}, "run_times": {"this_property": ["Our DFT code, r²SCAN+rVV10 single point with density of states (70 atoms, 36 k-points, 7×7×7 k-mesh for the density of states): 3.9 min on 16 vCPUs (AMD EPYC)."]}}